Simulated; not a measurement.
{"formula": "Pr5B2C5", "space_group": "P4/ncc", "property": "Bader charges", "method": {"name": "r²SCAN, with Bader's analysis of the density", "program": "our DFT code", "known_error": "In our tests on ten compounds of lanthanides with 4f in the core, our DFT code's charge on the lanthanide was 0.03 to 0.08 e higher than VASP's, and no other element's differed by more."}, "notes": ["Sites are numbered by element in the order of the structure's list, and are given only where an element's atoms differ by 0.05 e or more.", "A Bader charge is not an oxidation state: in a salt it's usually smaller, and in an alloy it also counts how the atoms share the space.", "Our own script averages the atoms' charges, and gives any maximum of the density on a bond between two like atoms of a non-metal or metalloid to those atoms.", "Electrons between the atoms, as in an electride, count as an atom's unless the density has a maximum there.", "The remaining notes are on the crystal's structure and ground state.", "Pr is calculated as trivalent, with its 4f electrons held in the core, so their moment and levels are left out. Its PAW file is pslibrary's, regenerated with an added f projector that was set by agreement with VASP."], "caution": "The crystal's structure or ground state is in some doubt; see the notes after the results.", "values": {"mean_charges_e": {"Pr": 1.66, "B": 1.53, "C": -2.27}, "charges_of_unlike_sites_e": {"Pr1": 1.74, "Pr2": 1.64, "C1": -2.0, "C2": -2.34}, "mean_basin_volumes_Å3": {"Pr": 20.1, "B": 5.1, "C": 19.6}}, "structure": {"origin_choice": 2, "cell": {"a": 8.692, "c": 11.072}, "sites": [["Pr", "4c", 0.25, 0.25, 0.1441], ["Pr", "16g", 0.0361, 0.6571, 0.1015], ["B", "8f", 0.0939, 0.9061, 0.25], ["C", "4c", 0.25, 0.25, 0.405], ["C", "16g", 0.0506, 0.6455, 0.8707]], "relaxed_in": "r²SCAN", "starting_structure": "a measured one from the Crystallography Open Database"}, "ground_state": {"method": "r²SCAN", "program": "our DFT code", "energy_above_hull_meV_per_atom": 9, "magnetic_order_without_4f_moments": "none"}, "notes_on_the_results": {"notes": ["The remaining notes are on the crystal's structure and ground state.", "Its volume ends 7% larger than in the measured structure from which it began, which is beyond the usual error."]}, "run_times": {"this_property": ["Our DFT code, r²SCAN single point with Bader charges (48 atoms, 96 k-points): 45 s on 16 vCPUs (AMD EPYC)."]}}